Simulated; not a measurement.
{"formula": "CuTe", "space_group": "Pmmn", "property": "relaxed structure and ground state", "method": {"name": "vdW-DF2", "program": "VASP 6.6.1", "in_general": "The crystal is relaxed with density functional theory in VASP, a plane-wave PAW code, using vdW-DF2, a nonlocal van der Waals functional, with spin. DFT starts from a learned potential's guess (PET-MAD or PET-OMat) where that lies near the starting structure, and from the starting structure too where the guess goes far. A few collinear magnetic orders are tried wherever a moment survives, and the relaxation keeps the starting symmetry unless such an order lowers it. All this is at 0 K, for perfectly ordered crystals, without zero-point energy, spin–orbit coupling or a Hubbard U. VASP gives the energies, forces and stresses, and our own optimiser moves the atoms and the cell, with the stress corrected for the finite cutoff."}, "values": {"volume_Å3_per_atom": 27.12, "density_g_per_cm3": 5.85, "formation_energy_eV_per_atom": -0.015, "band_gap_eV": 0.0, "magnetic_order": "none"}, "structure": {"origin_choice": 2, "cell": {"a": 3.519, "b": 4.138, "c": 7.45}, "sites": [["Cu", "2a", 0.25, 0.25, 0.0329], ["Te", "2b", 0.25, 0.75, 0.2633]], "relaxed_in": "vdW-DF2", "starting_structure": "a measured one from the Crystallography Open Database", "before_relaxation": {"space_group": "Pmmn", "origin_choice": 2, "cell": {"a": 3.155, "b": 4.092, "c": 6.956}, "sites": [["Cu", "2a", 0.25, 0.25, 0.0473], ["Te", "2b", 0.25, 0.75, 0.2787]]}}, "measured": ["Measured at an unlisted temperature: a = 3.155 Å, b = 4.092 Å and c = 6.956 Å (Pertlik, Mineralogy and Petrology 71, 149, 2001; COD 1526237). The relaxed volume is 20.8% larger. In the measured cell, the relaxed fractional coordinates put every atom within 0.11 Å of its measured place. One Te atom's 2 nearest Te in the measured crystal lie at a mean of 3.15 Å, and in the relaxed one the same atoms lie at a mean of 3.52 Å. One Cu atom's 4 nearest Te in the measured crystal lie at a mean of 2.68 Å, and in the relaxed one the same atoms lie at a mean of 2.76 Å. Either the calculation or the measurement may be at fault, since published coordinates are often much less sure than the cell."], "notes_on_the_results": {"notes": ["Relaxed CuTe: space group Pmmn, 4 atoms in the primitive cell, 27.12 Å³ per atom, 5.85 g/cm³", "Neighbours: Cu has 4 Te (2 at 2.69 and 2 at 2.82 Å) and 4 Cu at 2.76 Å. Te has 4 Cu (2 at 2.69 and 2 at 2.82 Å).", "The strongest bonds, judged by their lengths, form layers, and the shortest contact between those is Te–Te at 4.45 Å.", "Formation energy: −0.015 eV per atom, from fcc Cu (space group Fm-3m) and trigonal Te (space group P3_121).", "Magnetism: no moments. No lower state came from starting with parallel spins.", "Band gap (vdW-DF2): none, so it is a metal. The density of states at the Fermi level, averaged over about 0.1 eV, is 0.48 per eV per atom."]}, "run_times": {"this_calculation": ["VASP, vdW-DF2 single point, 3 runs (4 atoms, light settings): from 17 s (48 k-points, spin-polarised) to 47 s (240 k-points) on 16 vCPUs, summing to 96 s.", "The learned potential PET-OMat, finite-difference Hessian to precondition DFT's relaxation, 2 runs (4 atoms): 8 to 10 s each on 4 vCPUs (AMD EPYC).", "VASP, vdW-DF2 relaxation, 2 runs (4 atoms): 6.9 min (990 k-points, 4 steps) and 8.6 min (180 k-points, 5 steps) on 16 vCPUs.", "VASP, vdW-DF2 single point with band energies (4 atoms, 392 k-points, bands at 195 k-points): 59 s on 16 vCPUs (AMD EPYC).", "Together these used 4.8 vCPU-hours."]}}